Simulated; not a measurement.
{"material": "amorphous SiO₂/largely crystalline HfO₂ with an oxide layer of 50% Ba and 50% Mg, at 10.9×10¹⁴ cations/cm²", "family": "thinner and thicker dipole layers between amorphous silica and largely crystalline hafnia", "design": {"dopant": "Ba", "codopant": "Mg", "share": 50, "cations": 12}, "added_cations_1e14_per_cm2": {"Ba": 5.44, "Mg": 5.44}, "method": "Learned potentials made this structure. NEP89 quenched the two films, and PET-MAD relaxed them, and then, with every mass set to 25 u, melted the middle of the stack at 5000 K, held it at 3200 K for 4.5 ps, cooled it to 1400 K in 9 ps and then to 100 K, and relaxed it. r²SCAN at 500 eV (PAW, Γ point, dipole correction) then relaxed it for up to 12 steps, towards 0.12 eV/Å. Atoms tagged 0 stayed where the potentials put them, and those tagged 2 moved as one body. The undoped stacks' and crystalline oxides' values were calculated beforehand in the DFT code, with the same PAW files. A threshold shift is the vacuum step of a blank, which is the same stack with a layer of HfO₂, less this stack's. The blank's layer has as many cations as this one. What HSE06 adds to the blank is taken from a blank with eight. No cell was tested for whether bonds still join the silica to the hafnia.", "check_against_measurements": "At this dose the method failed its check. With La, Al and Y, mean shifts from the blank were 0.37 V off, where predicting no shift gives 0.29, though the three came out in the measured order. From the stack with no layer, which wasn't the check's zero, they were 0.20 V off. The measured values were interpolated or scaled from other doses, and the other elements and quantities are unchecked at this one. No measured shift was compared for Ba. Measured with Mg alone, in other stacks: −0.2 V (Ritzenthaler et al., ICICDT 2015) and −0.5 V (Sato et al., VLSI Symposium 2008), both at unknown doses.", "limits": "There is no silicon channel, gate metal or fixed charge, and the layer was put at the interface by hand. The potentials have no explicit long-range electrostatics. PET-MAD's energies favour large dipoles more than r²SCAN's do, so it probably exaggerates differences between layers. The slab's free faces can set its gap. The melt's height is fixed by an assumed volume for each oxide, which the added thickness mostly repeats.", "note": "This is one small glass. Its step scatters from glass to glass by 0.6 to 1.2 V, depending on the layer, so only the mean of many is a prediction. A state's shares are as the DFT code divides it among the atoms, and another division would give other shares.", "zero_of_the_shifts": "The blank only adds HfO₂ to HfO₂, which should shift nothing, yet its vacuum step lies 0.41 ± 0.05 V from that of the stack with no layer, for an unknown cause. So the zero of these shifts is unsure by about that much, and those from the blank were mostly more negative than the measured ones.", "threshold_shift_of_all_cells_V": {"mean": -1.386, "standard_error": 0.094, "cells": 127, "mean_from_the_stack_with_no_layer": -0.976}, "r2SCAN": {"vacuum_step_hafnia_less_silica_eV": 1.708, "slab_gap_eV": 2.372, "highest_filled_state_shares": {"Si": 0.0, "O": 0.95, "Hf": 0.05, "Ba": 0.0, "Mg": 0.0}, "lowest_empty_state_shares": {"Si": 0.18, "O": 0.64, "Hf": 0.0, "Ba": 0.03, "Mg": 0.15}, "threshold_shift_V": -3.395, "largest_force_left_eV_per_angstrom": 0.082, "dopants": {"Ba": {"effective_coordination_number": 4.87, "oxygen_bond_angstrom": 2.635, "share_of_its_oxygens_on_Si": 0.44, "share_of_its_oxygens_on_Hf": 0.68}, "Mg": {"effective_coordination_number": 4.45, "oxygen_bond_angstrom": 2.019, "share_of_its_oxygens_on_Si": 0.28, "share_of_its_oxygens_on_Hf": 0.72}}, "Si_O_Si_bridges": 43, "oxygens_on_one_Si": 10, "O_O_bonds": 0}, "structure_from_the_learned_potentials": {"cell_angstrom": [10.5, 10.5, 30.0], "elements": "Si O Si O O O O O O Si O O O O Si Si O Si O Si O O O O Si O Si Si O O Si O O Si Si Si O O O Si O Si O O O Si Si Si Si O O O O O O O O O O O Si Si O O Si O O Si O O O O Hf O O O O O O O O O O O Hf Hf Hf O Hf O O O O O Hf Hf O O Hf O Hf O O O Hf O O O O Hf Hf O O Hf O O O O Hf Hf O O Hf Hf O O Hf O O Hf O O O Hf Hf O O O Hf O Hf O Hf O Ba O O Mg O O O Mg Mg O Ba Ba O O Mg Ba Ba O Mg O O Ba Mg O", "tags": "111010101100101011100001100001100000100110101101111001101110001000011100111121222112111212221112212122221211222122212111211211122111122112212222111111111111111111111111", "positions_angstrom": [[5.027, 3.392, 14.845], [10.485, 0.736, 10.187], [2.376, 9.198, 12.206], [9.895, 1.526, 6.189], [5.096, 5.418, 11.737], [2.95, 8.216, 5.467], [3.373, 10.199, 11.472], [3.954, 6.67, 8.892], [9.556, 3.807, 11.089], [10.362, 0.512, 11.779], [7.539, 0.433, 5.421], [5.524, 9.154, 5.392], [2.816, 8.76, 13.666], [8.316, 4.594, 7.833], [7.708, 9.629, 11.569], [4.426, 3.384, 8.715], [4.759, 3.176, 13.144], [6.982, 5.277, 8.471], [1.505, 2.741, 10.578], [0.412, 2.685, 6.732], [1.203, 8.597, 7.378], [1.874, 0.763, 8.357], [1.94, 2.366, 6.316], [6.376, 6.726, 7.974], [9.06, 6.965, 12.627], [10.326, 4.081, 6.167], [7.068, 9.426, 5.862], [8.041, 10.284, 8.462], [0.317, 2.795, 8.361], [5.599, 8.236, 9.967], [0.525, 3.321, 11.792], [9.375, 7.399, 7.413], [2.1, 6.208, 6.961], [9.219, 7.242, 5.795], [4.06, 9.236, 6.122], [2.875, 1.327, 7.167], [0.887, 9.91, 12.35], [3.12, 4.274, 8.387], [8.546, 5.795, 5.47], [8.108, 4.469, 11.246], [3.924, 2.498, 15.64], [1.636, 7.568, 6.189], [10.356, 6.654, 11.699], [5.764, 4.244, 8.362], [7.498, 5.479, 10.04], [5.273, 3.817, 11.716], [8.265, 1.59, 6.298], [5.123, 7.698, 8.524], [0.907, 7.121, 10.572], [4.6, 3.102, 10.348], [7.604, 10.087, 9.987], [0.289, 7.352, 5.262], [3.415, 0.221, 6.123], [9.359, 7.266, 14.129], [2.159, 7.808, 11.322], [9.588, 9.929, 8.126], [8.121, 5.588, 12.46], [0.094, 1.905, 12.573], [8.922, 10.439, 12.214], [7.849, 1.303, 7.876], [10.303, 8.498, 8.176], [2.657, 5.803, 8.436], [1.488, 5.988, 9.569], [7.112, 9.356, 7.494], [8.732, 4.411, 6.289], [4.313, 8.902, 7.673], [8.168, 8.371, 5.261], [0.984, 1.745, 9.381], [4.817, 4.988, 15.135], [0.027, 8.175, 9.724], [4.19, 2.051, 7.812], [7.878, 3.098, 5.796], [4.01, 1.275, 17.41], [0.882, 3.008, 20.362], [2.014, 8.316, 19.221], [4.375, 9.481, 18.045], [0.762, 4.262, 24.738], [7.688, 6.105, 21.049], [4.264, 4.263, 24.738], [0.763, 9.512, 24.739], [9.515, 1.853, 22.729], [0.697, 9.282, 17.221], [6.068, 3.694, 18.953], [7.763, 9.51, 24.738], [7.685, 1.533, 16.611], [5.469, 6.391, 16.597], [2.61, 6.898, 20.551], [4.265, 9.511, 24.738], [2.681, 8.722, 17.255], [6.014, 9.828, 22.919], [6.012, 1.855, 22.729], [9.515, 9.828, 22.918], [7.763, 0.775, 21.027], [5.626, 1.069, 19.057], [9.438, 6.789, 20.466], [2.513, 8.361, 24.309], [4.26, 7.071, 24.676], [0.744, 6.112, 21.072], [9.514, 3.111, 24.311], [2.58, 5.596, 19.03], [4.264, 5.696, 23.208], [7.766, 4.262, 24.739], [7.766, 7.069, 24.679], [4.265, 1.821, 24.686], [0.68, 9.949, 19.277], [2.513, 4.58, 22.92], [5.275, 6.242, 18.563], [0.876, 0.481, 21.09], [9.515, 4.575, 22.916], [6.014, 3.111, 24.312], [9.515, 8.36, 24.31], [9.356, 5.866, 18.72], [0.764, 7.069, 24.683], [4.265, 0.449, 23.213], [2.508, 7.107, 22.725], [4.133, 0.581, 21.185], [0.765, 1.82, 24.684], [7.994, 10.208, 17.491], [4.899, 9.728, 19.952], [2.626, 1.92, 20.516], [2.516, 1.858, 22.73], [3.241, 2.925, 18.475], [9.614, 2.038, 20.662], [2.514, 3.113, 24.313], [4.323, 3.091, 20.825], [6.618, 8.804, 19.638], [4.297, 4.545, 19.355], [6.015, 4.578, 22.921], [6.015, 7.104, 22.727], [6.273, 2.334, 20.501], [8.637, 3.128, 17.325], [6.216, 8.111, 16.082], [4.276, 5.71, 21.066], [7.765, 0.446, 23.211], [0.763, 5.698, 23.209], [5.732, 0.716, 16.457], [4.177, 8.178, 20.82], [7.764, 1.819, 24.681], [0.765, 0.448, 23.212], [7.302, 5.607, 16.668], [7.766, 5.695, 23.209], [9.517, 7.104, 22.727], [6.014, 8.361, 24.309], [2.515, 9.832, 22.921], [8.621, 4.218, 14.932], [3.367, 7.196, 16.263], [6.526, 2.89, 15.156], [7.784, 4.544, 18.439], [8.891, 1.369, 15.155], [8.144, 3.273, 20.299], [6.277, 9.949, 12.151], [5.926, 7.026, 20.643], [8.154, 10.034, 19.49], [2.923, 0.009, 16.216], [0.762, 4.14, 18.147], [8.845, 7.756, 16.762], [9.754, 0.865, 19.056], [9.623, 8.673, 19.796], [6.204, 9.519, 17.363], [4.772, 10.497, 14.217], [0.544, 0.259, 15.093], [6.911, 3.44, 11.582], [6.333, 6.802, 11.177], [2.459, 0.567, 18.936], [7.996, 7.997, 11.774], [2.804, 6.087, 13.795], [5.027, 9.93, 10.687], [1.112, 4.341, 12.821]]}, "structure_after_r2SCAN": {"cell_angstrom": [10.5, 10.5, 30.0], "elements": "Si O Si O O O O O O Si O O O O Si Si O Si O Si O O O O Si O Si Si O O Si O O Si Si Si O O O Si O Si O O O Si Si Si Si O O O O O O O O O O O Si Si O O Si O O Si O O O O Hf O O O O O O O O O O O Hf Hf Hf O Hf O O O O O Hf Hf O O Hf O Hf O O O Hf O O O O Hf Hf O O Hf O O O O Hf Hf O O Hf Hf O O Hf O O Hf O O O Hf Hf O O O Hf O Hf O Hf O Ba O O Mg O O O Mg Mg O Ba Ba O O Mg Ba Ba O Mg O O Ba Mg O", "tags": "111010101100101011100001100001100000100110101101111001101110001000011100111121222112111212221112212122221211222122212111211211122111122112212222111111111111111111111111", "positions_angstrom": [[5.056, 3.28, 14.759], [10.482, 0.741, 10.178], [2.402, 9.193, 12.073], [9.895, 1.526, 6.189], [5.102, 5.378, 11.688], [2.95, 8.216, 5.467], [3.31, 10.21, 11.248], [3.954, 6.67, 8.892], [9.559, 3.795, 11.085], [10.38, 0.503, 11.777], [7.539, 0.433, 5.421], [5.524, 9.154, 5.392], [2.945, 8.736, 13.487], [8.316, 4.594, 7.833], [7.721, 9.617, 11.566], [4.426, 3.384, 8.715], [4.762, 3.082, 13.055], [6.981, 5.279, 8.482], [1.518, 2.746, 10.56], [0.412, 2.685, 6.732], [1.203, 8.597, 7.378], [1.874, 0.763, 8.357], [1.94, 2.366, 6.316], [6.368, 6.716, 7.948], [9.08, 6.954, 12.598], [10.326, 4.081, 6.167], [7.068, 9.426, 5.862], [8.041, 10.284, 8.462], [0.317, 2.795, 8.361], [5.623, 8.211, 9.966], [0.539, 3.313, 11.787], [9.375, 7.399, 7.413], [2.1, 6.208, 6.961], [9.219, 7.242, 5.795], [4.06, 9.236, 6.122], [2.875, 1.327, 7.167], [0.908, 9.88, 12.296], [3.12, 4.274, 8.387], [8.546, 5.795, 5.47], [8.117, 4.469, 11.246], [3.96, 2.376, 15.535], [1.636, 7.568, 6.189], [10.322, 6.575, 11.62], [5.764, 4.244, 8.362], [7.513, 5.485, 10.03], [5.284, 3.777, 11.68], [8.265, 1.59, 6.298], [5.128, 7.69, 8.534], [0.884, 7.086, 10.54], [4.605, 3.062, 10.317], [7.606, 10.081, 9.976], [0.289, 7.352, 5.262], [3.415, 0.221, 6.123], [9.455, 7.319, 14.06], [2.146, 7.788, 11.227], [9.588, 9.929, 8.126], [8.1, 5.596, 12.452], [0.126, 1.897, 12.554], [8.936, 10.432, 12.189], [7.849, 1.303, 7.876], [10.303, 8.498, 8.176], [2.657, 5.803, 8.436], [1.458, 5.963, 9.522], [7.112, 9.356, 7.494], [8.732, 4.411, 6.289], [4.313, 8.902, 7.673], [8.168, 8.371, 5.261], [0.986, 1.742, 9.389], [4.855, 4.873, 15.017], [0.004, 8.159, 9.71], [4.19, 2.051, 7.812], [7.878, 3.098, 5.796], [4.034, 1.121, 17.347], [0.896, 2.839, 20.216], [2.057, 8.193, 19.11], [4.41, 9.356, 17.974], [0.777, 4.077, 24.561], [7.717, 5.913, 20.856], [4.278, 4.077, 24.561], [0.778, 9.326, 24.562], [9.53, 1.668, 22.552], [0.742, 9.067, 17.078], [6.092, 3.526, 18.783], [7.778, 9.325, 24.561], [7.713, 1.402, 16.481], [5.539, 6.252, 16.475], [2.642, 6.739, 20.394], [4.279, 9.325, 24.561], [2.734, 8.578, 17.154], [6.029, 9.643, 22.742], [6.027, 1.67, 22.552], [9.529, 9.642, 22.741], [7.762, 0.597, 20.836], [5.653, 0.918, 18.924], [9.468, 6.638, 20.329], [2.528, 8.175, 24.132], [4.275, 6.885, 24.499], [0.77, 5.933, 20.878], [9.529, 2.926, 24.134], [2.644, 5.478, 18.829], [4.279, 5.51, 23.031], [7.78, 4.076, 24.562], [7.781, 6.884, 24.502], [4.28, 1.636, 24.508], [0.718, 9.799, 19.148], [2.528, 4.395, 22.743], [5.348, 6.08, 18.422], [0.89, 0.308, 20.923], [9.529, 4.39, 22.739], [6.029, 2.925, 24.135], [9.529, 8.175, 24.133], [9.394, 5.717, 18.569], [0.778, 6.884, 24.506], [4.28, 0.263, 23.036], [2.523, 6.921, 22.548], [4.122, 0.385, 21.0], [0.779, 1.635, 24.507], [8.056, 10.065, 17.286], [5.046, 9.544, 19.862], [2.65, 1.757, 20.38], [2.53, 1.673, 22.553], [3.262, 2.783, 18.336], [9.637, 1.87, 20.502], [2.528, 2.927, 24.136], [4.344, 2.924, 20.671], [6.73, 8.608, 19.377], [4.326, 4.38, 19.2], [6.03, 4.393, 22.743], [6.029, 6.918, 22.55], [6.301, 2.183, 20.361], [8.661, 2.994, 17.197], [6.245, 7.972, 15.937], [4.289, 5.528, 20.894], [7.78, 0.26, 23.034], [0.778, 5.512, 23.032], [5.762, 0.575, 16.353], [4.253, 7.984, 20.612], [7.779, 1.634, 24.504], [0.78, 0.263, 23.035], [7.35, 5.451, 16.503], [7.781, 5.51, 23.032], [9.532, 6.918, 22.55], [6.028, 8.176, 24.131], [2.53, 9.647, 22.744], [8.699, 4.046, 14.866], [3.388, 7.059, 16.121], [6.551, 2.754, 15.018], [7.814, 4.397, 18.344], [8.928, 1.302, 15.017], [8.175, 3.108, 20.141], [6.278, 9.911, 12.125], [5.965, 6.805, 20.448], [8.225, 9.884, 19.302], [2.964, -0.144, 16.097], [0.796, 4.021, 18.05], [8.896, 7.603, 16.729], [9.787, 0.707, 18.879], [9.666, 8.509, 19.629], [6.244, 9.366, 17.241], [4.756, 10.531, 14.173], [0.508, 0.017, 15.076], [6.923, 3.425, 11.523], [6.341, 6.792, 11.234], [2.427, 0.458, 18.738], [8.018, 7.987, 11.741], [2.919, 6.08, 13.723], [5.041, 9.922, 10.67], [1.136, 4.35, 12.785]]}, "run_times": ["melt and quench of 2 cells with the learned potential PET-MAD, 64 runs (168 atoms): 2,081 to 5,093 s each on 4 vCPUs (AMD EPYC, Intel Xeon).", "r²SCAN relaxation, 127 runs (168 atoms): 87 to 958 s each on 16 vCPUs (AMD EPYC, Intel Xeon).", "HSE06 single point, 4 runs (168 atoms): 447 to 773 s each on 16 vCPUs (AMD EPYC, Intel Xeon)."]}